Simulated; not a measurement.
{"formula": "SnV2O6", "space_group": "P-31m", "property": "magnetic moments under pressure", "method": {"name": "r²SCAN, from cells of slightly less and more volume with the shape and atoms relaxed, at 0 K", "program": "dft", "known_error": "In our tests of r²SCAN on three strongly magnetic metals, the net moment's fall with pressure was within 12% of the measured one in two of them, but three times too small in YFe₂, and in 29 crystals whose d ln m/d ln V was 1 or more, another meta-GGA found no magnetic order in half, and typically differed by a factor of two in the rest."}, "notes": ["The values leave out spin–orbit coupling.", "The remaining notes are on the crystal's structure and ground state.", "Without a U, r²SCAN can turn an insulating oxide or halide with moments into a metal.", "r²SCAN can give a metal moments that are too large, or that the real one lacks, and can choose the wrong order."], "caution": "The crystal's structure or ground state is in some doubt; see the notes after the results.", "structure": {"cell": {"a": 4.873, "c": 4.545}, "sites": [["Sn", "1a", 0, 0, 0], ["V", "2d", "1/3", "2/3", 0.5], ["O", "6k", 0.3454, 0, 0.2658]], "relaxed_in": "r²SCAN", "starting_structure": "a calculated one, made by putting other elements into a structure from the Materials Project or the Crystallography Open Database and relaxing it with the learned potential PET-OMat"}, "values": {"log_moment_slope_with_log_volume": 0.54, "hydrostatic_bulk_modulus_GPa": 224}, "ground_state": {"method": "r²SCAN", "program": "dft", "energy_above_hull_meV_per_atom": 52, "magnetic_order": "ferromagnetic"}, "notes_on_the_results": {"notes": ["With 2% less and more volume (steps of 0.02 in ln V), and the shape and atoms relaxed, in the same magnetic order, the pressure changes by +4.69 and −4.27 GPa, which is a bulk modulus of 224 GPa. Each 1% of volume changes a by 0.29% and c by 0.41%.", "The integral of the spin density's size, which is 0.25 μB per atom, changes by −1.03% when squeezed and by +1.12% when stretched, so d ln m/d ln V is 0.54. The net moment doesn't change.", "The remaining notes are on the crystal's structure and ground state.", "A distortion to a lower symmetry strains the crystal by up to 1.2% and shifts atoms by up to 0.06 Å, which is averaged out in the structure that is given."]}, "run_times": {"this_property": ["r²SCAN relaxation in a fixed cell, 7 runs (18 atoms, 500 k-points, spin-polarised): from 23 s (1 step) to 75 s (5 steps) on 16 vCPUs (AMD EPYC), summing to 6.4 min."]}}